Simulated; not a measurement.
{"formula": "Ag2Ga2SeS3", "space_group": "C2", "property": "point defect", "of": {"defect": "F on Se's site"}, "method": {"name": "HSE06 supercell at one k-point, with the atoms held where r²SCAN left them after a search in PBEsol, and corrected for its size", "program": "VASP 6.6.1, with our DFT code for the band gap and the permittivities, and pydefect 0.10.1 for the correction", "known_error": "Twenty donors' levels were 0.13 eV from measured ones on average, but the eight deeper than 0.1 eV were 0.3 off and the worst 1.2."}, "notes": ["Charges from +1 to −1 were calculated, in a supercell of 48 atoms whose images lie 10.6 Å apart. There, at one mean-value k-point, away from Γ, VASP relaxed nine defect structures with PBEsol, and then, with r²SCAN, the best at each charge that the defect held. A relaxation stops, often at its first step in the second functional, once it is predicted to gain under 4 meV more in the first or 8 meV in the second, and that gain is counted. One that runs out of steps may have up to 50 meV left. The size correction (after Kumagai and Oba) uses a static permittivity of 9.4 to 9.6 by axis.", "Only the nearest neighbours are listed, so longer bonds may be left out.", "The remaining notes are on the crystal's structure and ground state.", "r²SCAN puts Cu's and Ag's filled d levels too high, so such a compound's gap is typically 0.6 to 1.1 eV too narrow, and can close."], "structure": {"cell": {"a": 11.988, "b": 5.763, "c": 5.877, "beta": 118.54}, "sites": [["Ag", "4c", 0.135, 0, 0.871], ["Ga", "4c", 0.126, 0.4825, 0.3803], ["Se", "2a", 0, 0.7101, 0], ["S", "2b", 0, 0.2732, 0.5], ["S", "4c", 0.249, 0.2322, 0.2919]], "relaxed_in": "r²SCAN", "starting_structure": "a calculated one from the Materials Project"}, "values": {"host_band_gap_eV": 2.03, "stable_charges": [1, -1], "transition_levels": [{"charges": "+1/-1", "above_valence_band_eV": 1.71, "below_conduction_band_eV": 0.32}]}, "ground_state": {"method": "r²SCAN", "program": "our DFT code", "energy_above_hull_meV_per_atom": 3, "magnetic_order": "none"}, "notes_on_the_results": {"notes": ["VASP then ran HSE06 on four of the defect's structures and on the perfect cell, with the atoms held. Those are the states that were stable in r²SCAN or might become so, and the hybrid hasn't tested any other charge. The valence-band top is the perfect cell's highest level, moved by r²SCAN's step from its k-point to the true top, and the gap of 2.0 eV is HSE06's by our DFT code.", "As the Fermi level rises through the gap, the defect's charge goes from +1 to −1. (+1/−1) lies 1.71 eV above the valence-band top and 0.32 eV below the conduction-band bottom. It takes more than one electron at once (negative U), and there the charge 0 lies 0.29 eV higher by a hydrogen-like estimate.", "Counting from the valence-band top, the study from r²SCAN's energies, in the same gap, has (+1/−1) at 1.56 eV.", "At a charge of +1, it has 2 Ga at 1.99 Å, where Se had 2 Ga at 2.40 Å and 2 Ag at 2.68 Å (of which 2 Ag are now 3.76 Å away), and lies 0.9 Å off the site. At a charge of −1, it has 1 Ga at 1.82 Å and 2 Ag at 2.74 Å, where Se had 2 Ga at 2.40 Å and 2 Ag at 2.68 Å (of which 1 Ga is now 2.97 Å away), and lies 1.1 Å off the site, and one Ag atom has moved 1.2 Å towards the defect's site."]}, "run_times": {"this_property": ["Our DFT code, r²SCAN single point (8 atoms, 60 k-points): 12 s on 4 vCPUs (AMD EPYC).", "Our DFT code, HSE06 single point with band energies (8 atoms, 100 k-points, bands at 3 k-points): 99 s on 16 vCPUs (AMD EPYC).", "Our DFT code, r²SCAN single point with band energies (8 atoms, 5×5×5 k-mesh, bands at 4 k-points): 16 s on 4 vCPUs (AMD EPYC).", "Our DFT code, r²SCAN DFPT Γ-point phonons, permittivity and Born charges with their ground state (8 atoms, 128 k-points, 726-point k-mesh for the density and further k-points of its own for the field's response): 2.3 min on 16 vCPUs (AMD EPYC).", "pydefect, finite-size charge corrections, 13 runs: 2 to 3 s each on 4 vCPUs, summing to 38 s.", "Its runs, timed or not, include those on the perfect crystal, and the semilocal search for the defect's structures."]}}